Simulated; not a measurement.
{"formula": "Ag6GeF12", "space_group": "R-3", "property": "magnetocrystalline anisotropy and orbital moments", "method": {"name": "r²SCAN with spin–orbit coupling, by second variation with a local stand-in for r²SCAN's exchange–correlation kernel in the spins' response", "program": "dft", "known_error": "On 20 ferromagnetic metals in our tests, given their measured structures and orders, it had the measured easy direction for 15 and the anisotropy constant within a factor of two for 10, but another order can reverse its sign."}, "notes": ["These values belong to the calculated collinear order, which may well not be the real one, and another order would have others.", "The finest k-mesh has 1,280 points, with 155 empty bands and a smearing of 0.1 eV.", "An element's sites are numbered as they come in the structure.", "The remaining notes are on the crystal's structure and ground state.", "Without a U, r²SCAN can turn an insulating oxide or halide with moments into a metal.", "r²SCAN can give a metal moments that are too large, or that the real one lacks, and can choose the wrong order."], "caution": "The crystal's structure or ground state is in some doubt; see the notes after the results.", "values": {"anisotropy_constant_MJ_per_m3": null}, "structure": {"cell": {"a": 9.981, "c": 9.678}, "sites": [["Ag", "18f", 0.0423, 0.2475, 0.6513], ["Ge", "3a", 0, 0, 0], ["F", "18f", 0.0229, 0.2333, 0.3988], ["F", "18f", 0.06, 0.1701, 0.8939]], "relaxed_in": "r²SCAN", "starting_structure": "a calculated one from the Open Quantum Materials Database"}, "ground_state": {"method": "r²SCAN", "program": "dft", "energy_above_hull_meV_per_atom": 4, "magnetic_order": "ferromagnetic", "kind_of_order_is_decided_in_this_method": false}, "notes_on_the_results": {"notes": ["None of the figures below is given as a value, since it is an oxide or a halide that comes out as a metal, which is often false and then spoils the anisotropy.", "Spin–orbit coupling is added to the collinear state by second variation. In r²SCAN the spin moments within atomic spheres are Ag 0.22, F1 0.09 μB. The net spin moment gives μ₀M = 0.08 T.", "The easy axis comes out as c. Spins at right angles to it, along a, cost 0.081 meV per magnetic atom more, so K = 0.28 MJ/m³, to within about 0.84 from the k-points and their smearing.", "Orbital moments within atomic spheres, in second variation, with the spins along c and then along a, and positive where parallel to the atom's spin: Ag 0.089 and 0.058; F1 −0.013 and −0.006 μB.", "The remaining notes are on the crystal's structure and ground state.", "The magnetic order is undecided, since the lowest states are too close to rank with confidence.", "The ground state's Fermi level lies about 0.3 eV below a gap of about 1.5 eV, with 2 holes between them for every 19 atoms."]}, "run_times": {"this_property": ["r²SCAN single point with force-theorem magnetic anisotropy, 2 runs (19 atoms, 160 k-points, spin-polarised): 57 s and 3.1 min (1,280-point k-mesh for the non-self-consistent bands) on 16 vCPUs (AMD EPYC).", "pymatgen, Ewald sums of magnetic dipoles: 1 s on 4 vCPUs (AMD EPYC).", "Together these used 65 vCPU-minutes."]}}